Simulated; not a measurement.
{"formula": "C4H8AgBF4S2", "space_group": "P-1", "property": "orbital make-up of the electronic states", "method": {"name": "r²SCAN+rVV10, with Löwdin's projections of the states", "program": "our DFT code", "known_error": "In our tests on 61 crystals, our DFT code and VASP agreed within 0.05 eV on a centre and 1 point on a share nine times in ten, but another choice of orbitals often changes a share by 10 to 60% of itself, and typically moves a centre by 0.1 eV, or by 0.3 for an early metal's d and 0.7 for a metal's p."}, "notes": ["Our DFT code projects the states on free atoms' orbitals, made orthogonal by Löwdin's method, and our own script averages over energy, so counts and shares are approximate.", "A shell's centre is the mean energy of the middle 80% of its filled states, over all its element's atoms, and its marks are the means around their 10% and 90% points. Its count includes its share of the bonds, so a formally empty shell has one too.", "Energies are from the valence-band top, and states are counted down to −12 eV. A shell may have gaps between its marks, so its centre is a mean and needn't be a level. Weight in a distant band can pull a mark far out, and the centre too.", "The shares of the highest filled and the lowest empty state are means over any states that are degenerate with them. Those within 0.3 eV can differ, since a flatter band nearby can outweigh that state.", "The remaining notes are on the crystal's structure and ground state.", "r²SCAN+rVV10 puts Cu's and Ag's filled d levels too high, so such a compound's gap is typically 0.6 to 1.1 eV too narrow, and can close."], "caution": "Some of these results are doubtful; see the notes after them.", "structure": {"cell": {"a": 6.297, "b": 7.712, "c": 9.024, "alpha": 83.52, "beta": 81.88, "gamma": 84.73}, "sites": [["Ag", "2i", 0.1927, 0.0895, 0.9986], ["B", "2i", 0.4692, 0.2387, 0.3005], ["C", "2i", 0.0317, 0.8123, 0.3686], ["C", "2i", 0.066, 0.3431, 0.6771], ["C", "2i", 0.2491, 0.6428, 0.0746], ["C", "2i", 0.274, 0.8091, 0.3281], ["H", "2i", 0.004, 0.191, 0.5087], ["H", "2i", 0.0083, 0.5324, 0.3694], ["H", "2i", 0.0473, 0.0653, 0.6783], ["H", "2i", 0.2385, 0.3397, 0.6401], ["H", "2i", 0.2843, 0.6429, 0.9529], ["H", "2i", 0.3226, 0.5247, 0.131], ["H", "2i", 0.3404, 0.9165, 0.3701], ["H", "2i", 0.3542, 0.6869, 0.3735], ["S", "2i", 0.0384, 0.3589, 0.8781], ["S", "2i", 0.364, 0.8285, 0.1269], ["F", "2i", 0.2837, 0.2562, 0.2255], ["F", "2i", 0.3787, 0.8823, 0.7697], ["F", "2i", 0.4123, 0.1799, 0.4501], ["F", "2i", 0.4443, 0.5981, 0.7131]], "relaxed_in": "r²SCAN+rVV10", "starting_structure": "a measured one from the Crystallography Open Database"}, "values": {"filled_shells": {"Ag 4d": {"electrons_per_atom": 9.8, "centre_eV": -3.0, "lower_mark_eV": -4.4, "upper_mark_eV": -1.8}, "B 2p": {"electrons_per_atom": 0.8, "centre_eV": -7.16, "lower_mark_eV": -7.4, "upper_mark_eV": -6.0}, "C 2p": {"electrons_per_atom": 3.1, "centre_eV": -5.66, "lower_mark_eV": -9.5, "upper_mark_eV": -3.2}, "H 1s": {"electrons_per_atom": 0.7, "centre_eV": -6.08, "lower_mark_eV": -11.0, "upper_mark_eV": -3.0}, "S 3p": {"electrons_per_atom": 3.9, "centre_eV": -3.85, "lower_mark_eV": -7.8, "upper_mark_eV": -0.9}, "F 2p": {"electrons_per_atom": 5.6, "centre_eV": -4.91, "lower_mark_eV": -7.7, "upper_mark_eV": -3.3}}, "shares_within_0.3_eV_of_the_valence_band_top_percent": {"S 3p": 55, "Ag 4d": 32, "C 2p": 3, "H 1s": 1, "F 2p": 1, "the rest": 7}, "shares_within_0.3_eV_of_the_conduction_band_bottom_percent": {"S 3p": 33, "C 2p": 6, "Ag 4d": 4, "H 1s": 2, "B 2p": 1, "the rest": 55}, "shares_of_the_highest_filled_state_percent": {"S 3p": 56, "Ag 4d": 33, "C 2p": 3, "H 1s": 1, "F 2p": 1, "the rest": 6}, "shares_of_the_lowest_empty_state_percent": {"S 3p": 31, "C 2p": 6, "Ag 4d": 4, "H 1s": 2, "B 2p": 1, "the rest": 56}}, "ground_state": {"method": "r²SCAN+rVV10", "program": "our DFT code", "energy_above_hull_meV_per_atom": 27, "magnetic_order": "none"}, "notes_on_the_results": {"notes": ["What a shell has below the lowest energy that is counted, as in the 2s bands of N, O and F, is left out, so its count can be short. That limit may run through a band here, so the marks and centres of H 1s may depend on it.", "The rest of the states lies in shells that aren't named, such as most elements' outer s, or in no orbital, as between the atoms. At the conduction-band bottom it is so large that the named shells are a poor description. Most metals' empty p shells aren't projected on, so their neighbours' counts and shares take in part of that weight.", "The remaining notes are on the crystal's structure and ground state.", "Its volume ends 8% smaller than in the measured structure from which it began. The calculation leaves out thermal and zero-point expansion.", "The crystal's relaxation began in space group P-1 with 80 atoms in the primitive cell, and ended within 0.03 Å of a smaller cell in that group."]}, "run_times": {"this_property": ["Our DFT code, r²SCAN+rVV10 single point with density of states (40 atoms, 48 k-points, 504-point k-mesh for the density of states): 92 s on 16 vCPUs (AMD EPYC)."]}}